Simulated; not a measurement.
{"formula": "AlSbO4", "space_group": "I4_1md", "property": "electric field gradients and quadrupole couplings", "method": {"name": "r²SCAN", "program": "dft", "known_error": "In our tests on 74 crystals, 83 quadrupole couplings of various elements lay typically 10% from the measured ones, and within 25% four times in five, though small ones can be far off."}, "notes": ["The gradients are for atoms at rest. Vzz is the tensor's principal value of largest size. A coupling is the size of eQVzz/h, for the isotope's tabulated quadrupole moment Q (Stone, IAEA, INDC(NDS)-0833, 2021). A site's number counts its element's sites in the structure's order.", "Spin–orbit coupling is left out, which can move the gradients at and beside Sb. In our tests it moved some heavy elements' by next to nothing, and Bi's in Bi₂Se₃ by over half.", "The remaining notes are on the crystal's structure and ground state.", "The gap in r²SCAN is typically 20 to 30% too narrow, by our tests."], "caution": "Some of these results are doubtful; see the notes after them.", "values": {"sites": {"Al": {"Vzz_1e21_V_per_m2": -0.58, "asymmetry": 0.58, "isotope": "27Al", "quadrupole_coupling_size_MHz": 2.07, "highest_NQR_line_MHz": 0.587}, "Sb": {"Vzz_1e21_V_per_m2": -5.92, "asymmetry": 0.84, "Vzz_axis": "along c", "isotope": "121Sb", "quadrupole_coupling_size_MHz": 77.8, "highest_NQR_line_MHz": 21.1}, "O1": {"Vzz_1e21_V_per_m2": -11.1, "asymmetry": 0.62, "isotope": "17O", "quadrupole_coupling_size_MHz": 6.88, "highest_NQR_line_MHz": 1.94}, "O2": {"Vzz_1e21_V_per_m2": -9.43, "asymmetry": 0.92, "isotope": "17O", "quadrupole_coupling_size_MHz": 5.83, "highest_NQR_line_MHz": 1.56}}}, "structure": {"cell": {"a": 6.418, "c": 5.952}, "sites": [["Al", "4a", 0, 0, 0], ["Sb", "4a", 0, 0, 0.4858], ["O", "8b", 0, 0.1903, 0.75], ["O", "8b", 0, 0.1986, 0.2375]], "relaxed_in": "r²SCAN", "starting_structure": "a calculated one from the Open Quantum Materials Database"}, "ground_state": {"method": "r²SCAN", "program": "dft", "energy_above_hull_meV_per_atom": 0, "magnetic_order": "none"}, "notes_on_the_results": {"notes": ["By Löwdin's projections, Sb's p orbital along the axis of Vzz holds 0.57 electrons, and the two across it 0.58 each on average. These counts move charge from anions to cations, so they compare only between sites with like neighbours, and to about 0.03 electron. In our tests an imbalance of under 0.2 electron followed the gradient poorly.", "Where the asymmetry is near 1, Vzz's sign and axis say little."]}, "run_times": {"this_property": ["r²SCAN single point with electric field gradients (12 atoms, 7×7×7 k-mesh): 10 s on 4 vCPUs (AMD EPYC).", "r²SCAN single point (12 atoms, 7×7×7 k-mesh): 13 s on 4 vCPUs (AMD EPYC).", "Together these used 92 vCPU-seconds."]}}